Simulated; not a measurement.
{"material": "amorphous Hf₅₇Zr₃₇Sc₆ oxide", "family": "amorphous high-κ oxides", "design": {"base": "Hf", "second": "Zr", "second_percent": 37, "third": "Sc", "third_percent": 6, "fourth": null, "fourth_percent": 0, "nitrogen": 0}, "nominal_atomic_percent": {"Hf": 19.19, "O": 66.33, "Sc": 2.02, "Zr": 12.46}, "method": "One cell of this glass, which learned potentials quenched from the melt and DFT then relaxed. One cell's values scatter about the glass's. Springs kept the hot anions from pairing. So fast a quench leaves more disorder than a real glass has, and the composition may really crystallise or unmix. VASP then calculated the cells in r²SCAN+rVV10 at one k-point, without spin. A cell counts as relaxed if no force is over 0.15 eV/Å. A learned potential proposes how the ions follow a strain or a field, and directions in which it slides are pinned. That can leave one cell's modulus a fifth too high. The moduli are Voigt's averages, an upper bound. Neighbours are counted within 1.32 times the cation's usual distance to its three nearest anions, and their means are over the cations. The mean bond length averages each kind of bond's median. The formation energy is from the elements' crystals and molecules, whose runs had their own cutoff and k-meshes, with no correction. The electrons' responses are plain r²SCAN's. The spectrum is of independent electrons on a finer mesh, with the empty bands raised by HSE06's shift. Tauc's line is fitted where α is 30,000 to 200,000 per cm, and no gap is given where it ends well below the cells' lowest transitions. The index is at 633 nm, from ε∞ in a finite field, with that spectrum's dispersion.", "check_against_measurements": {"summary": "Against measurements on dense films and bulk glasses of oxides and oxynitrides, this method's mean error, and its root-mean-square error in a change, were: density 1% low and 5% (45 cases); Young's modulus 18% low and 21% (29 cases); index 1% high and 3% (34 cases); dielectric constant κ 3% low and 37% (76 cases); Tauc gap 13% low and 23% (31 cases, and 1 with no value). Over amorphous materials of all sorts, they were 1% high and 2% for 50 bond lengths, and 1% high and 13% for 53 coordination numbers. No formation energy or thermal conductivity was compared.", "properties": {"density": {"bar": "met", "least_change_taken_as_resolved": "12%"}, "Young's modulus": {"bar": "missed, with an error in a change of 21% (23% among films), against a bar of 11% and 64% for predicting no change", "least_change_taken_as_resolved": "26%"}, "refractive index": {"bar": "missed, with an error in a change of 4.1% among films, against a bar of 3.5% and 19% for predicting no change", "least_change_taken_as_resolved": "7%"}, "dielectric constant κ": {"bar": "missed, with an error in a change of 37% (45% among films), against a bar of 15% and 90% for predicting no change", "least_change_taken_as_resolved": "57%"}, "Tauc gap": {"bar": "missed, with an error in a change of 23%, against a bar of 9% and 39% for predicting no change", "least_change_taken_as_resolved": "26%"}, "mean bond length": {"bar": "missed, with an error in a change of 2.7% among films, against a bar of 2% and 22% for predicting no change", "least_change_taken_as_resolved": "4%"}, "mean coordination number": {"bar": "missed, with an error in a change of 13% (15% among films), against a bar of 10% and 69% for predicting no change", "least_change_taken_as_resolved": "17%"}}}, "known_limit": "In the comparison with measurements, five of nine films with much La or Zr had a calculated κ of 1.6 to 1.8 times the measured one, though two of LaLuO₃ had a third too little. So a rise in κ that comes from adding either may not be real.", "atoms_in_the_cell": {"Hf": 19, "O": 65, "Sc": 2, "Zr": 12}, "density_g_per_cm3": 7.508, "youngs_modulus_gpa": 130.949, "mean_coordination": 6.152, "mean_bond_length_angstrom": 2.102, "formation_energy_ev_per_atom": -3.704, "static_dielectric_constant": 19.004, "refractive_index": 2.103, "tauc_gap_ev": 5.387, "bulk_modulus_gpa": 130.183, "shear_modulus_gpa": 49.142, "electronic_dielectric_constant": 4.286, "hse06_gap_between_levels_at_gamma_ev": 5.294, "failures": [], "structure_from_the_learned_potential": {"cubic_cell_side_angstrom": 10.76, "positions_angstrom": {"Hf": [[0.978, 10.158, 5.867], [3.114, 7.363, 6.511], [1.748, 4.614, 0.66], [2.548, 7.458, 9.727], [6.893, 3.765, 10.603], [4.594, 9.915, 4.894], [4.44, 4.519, 2.801], [9.771, 5.842, 9.922], [1.563, 5.105, 4.817], [0.158, 9.729, 2.762], [2.35, 1.558, 2.614], [9.178, 3.772, 7.65], [7.572, 8.291, 10.426], [7.694, 0.829, 3.569], [10.201, 9.906, 9.34], [9.783, 3.373, 1.972], [6.521, 3.762, 5.621], [8.436, 8.948, 4.572], [4.099, 2.312, 10.518]], "O": [[3.089, 5.276, 6.188], [8.496, 4.824, 2.487], [4.886, 6.472, 2.802], [8.288, 7.598, 6.131], [2.307, 3.223, 10.038], [8.395, 2.548, 0.706], [6.826, 5.367, 4.293], [4.419, 0.373, 6.556], [8.909, 9.759, 0.195], [3.008, 6.277, 0.662], [8.629, 0.502, 8.935], [8.395, 7.313, 3.39], [6.045, 5.352, 7.031], [0.981, 2.84, 1.751], [0.814, 0.673, 9.384], [10.616, 4.197, 3.837], [9.887, 1.894, 6.967], [9.682, 5.759, 7.825], [8.116, 6.493, 0.42], [5.067, 3.024, 6.806], [8.169, 4.586, 9.37], [3.544, 3.175, 1.587], [3.685, 0.743, 9.338], [6.064, 4.527, 1.511], [2.413, 5.178, 2.829], [4.074, 9.086, 3.05], [1.539, 1.242, 6.426], [10.434, 9.557, 7.336], [6.577, 9.819, 4.281], [3.752, 6.441, 8.377], [8.952, 10.005, 2.862], [8.802, 0.081, 5.337], [6.692, 10.018, 7.318], [2.454, 6.997, 4.543], [2.053, 2.908, 4.398], [10.68, 6.307, 5.302], [4.978, 4.073, 9.752], [3.729, 0.837, 4.066], [10.527, 4.946, 0.874], [10.557, 8.915, 4.714], [5.011, 8.091, 5.996], [6.142, 10.005, 10.251], [6.588, 0.505, 1.897], [8.6, 4.115, 5.7], [3.717, 0.732, 1.167], [0.865, 0.483, 4.048], [1.413, 7.475, 7.531], [3.516, 8.869, 8.315], [1.087, 6.004, 9.849], [6.411, 7.719, 8.905], [7.435, 2.744, 7.516], [2.856, 3.043, 7.593], [6.121, 1.948, 10.292], [10.536, 3.607, 9.147], [1.108, 8.913, 10.033], [1.248, 0.148, 1.55], [3.565, 8.852, 0.352], [4.763, 3.478, 4.402], [9.383, 7.859, 9.203], [2.694, 9.291, 5.639], [1.105, 8.115, 2.227], [6.876, 1.831, 5.058], [9.321, 2.027, 3.471], [0.537, 3.852, 6.395], [6.446, 8.211, 1.399]], "Sc": [[2.288, 10.462, 10.586], [7.657, 0.695, 0.028]], "Zr": [[4.946, 10.158, 8.401], [0.03, 2.394, 5.093], [5.12, 9.814, 1.405], [6.928, 6.349, 2.284], [10.282, 7.417, 6.997], [4.22, 4.537, 7.899], [9.014, 5.508, 4.319], [7.938, 0.852, 7.027], [6.503, 7.275, 7.049], [3.569, 2.13, 5.793], [1.105, 2.408, 8.314], [2.924, 7.363, 2.539]]}}, "structure_relaxed_by_dft": {"cubic_cell_side_angstrom": 10.749, "positions_angstrom": {"Hf": [[0.975, 10.141, 5.855], [3.109, 7.36, 6.503], [1.751, 4.617, 0.665], [2.554, 7.457, 9.72], [6.877, 3.78, 10.591], [4.589, 9.898, 4.882], [4.441, 4.502, 2.805], [9.77, 5.831, 9.914], [1.552, 5.087, 4.822], [0.139, 9.718, 2.746], [2.336, 1.559, 2.619], [9.159, 3.773, 7.649], [7.571, 8.285, 10.423], [7.682, 0.832, 3.563], [10.188, 9.899, 9.324], [9.777, 3.378, 1.968], [6.509, 3.755, 5.628], [8.421, 8.936, 4.566], [4.097, 2.311, 10.51]], "O": [[3.092, 5.265, 6.179], [8.484, 4.817, 2.493], [4.884, 6.456, 2.808], [8.272, 7.577, 6.115], [2.316, 3.238, 10.021], [8.387, 2.564, 0.698], [6.822, 5.361, 4.298], [4.421, 0.366, 6.546], [8.915, 9.756, 0.206], [3.011, 6.283, 0.668], [8.613, 0.496, 8.926], [8.387, 7.31, 3.384], [6.042, 5.345, 7.026], [0.986, 2.847, 1.742], [0.804, 0.682, 9.386], [10.604, 4.186, 3.835], [9.879, 1.902, 6.98], [9.682, 5.749, 7.818], [8.102, 6.471, 0.412], [5.062, 3.009, 6.809], [8.164, 4.582, 9.359], [3.545, 3.164, 1.588], [3.683, 0.74, 9.332], [6.06, 4.513, 1.526], [2.419, 5.163, 2.829], [4.075, 9.07, 3.038], [1.535, 1.225, 6.425], [10.407, 9.557, 7.321], [6.575, 9.822, 4.285], [3.742, 6.437, 8.367], [8.921, 9.996, 2.854], [8.814, 0.092, 5.319], [6.694, 9.988, 7.299], [2.437, 6.986, 4.543], [2.04, 2.896, 4.397], [10.668, 6.292, 5.301], [4.982, 4.076, 9.739], [3.72, 0.828, 4.056], [10.516, 4.95, 0.879], [10.535, 8.899, 4.703], [5.005, 8.069, 5.967], [6.159, 10.001, 10.239], [6.573, 0.51, 1.898], [8.599, 4.08, 5.687], [3.695, 0.729, 1.164], [0.86, 0.471, 4.041], [1.405, 7.487, 7.512], [3.52, 8.856, 8.27], [1.095, 6.003, 9.841], [6.4, 7.71, 8.91], [7.416, 2.738, 7.525], [2.856, 3.029, 7.586], [6.109, 1.952, 10.296], [10.528, 3.626, 9.142], [1.113, 8.907, 10.001], [1.227, 0.162, 1.547], [3.575, 8.863, 0.307], [4.771, 3.457, 4.403], [9.374, 7.855, 9.187], [2.692, 9.279, 5.621], [1.111, 8.114, 2.222], [6.88, 1.823, 5.074], [9.315, 2.018, 3.452], [0.542, 3.843, 6.394], [6.437, 8.205, 1.396]], "Sc": [[2.271, 10.463, 10.577], [7.658, 0.71, 0.026]], "Zr": [[4.945, 10.149, 8.396], [0.01, 2.384, 5.087], [5.112, 9.81, 1.39], [6.921, 6.344, 2.282], [10.261, 7.414, 6.991], [4.207, 4.532, 7.888], [9.0, 5.502, 4.32], [7.933, 0.851, 7.01], [6.492, 7.273, 7.049], [3.565, 2.115, 5.792], [1.103, 2.411, 8.304], [2.927, 7.344, 2.559]]}}, "run_times": ["melt and quench on the learned potential PET-MAD-S 1.6 (with VASP's single points, to correct its pressure), 6 runs (98 to 101 atoms): 8,132 to 14,380 s each on 4 vCPUs (AMD EPYC).", "r²SCAN+rVV10 relaxation in VASP, 6 runs (98 to 101 atoms): 309 to 1,161 s each on 16 vCPUs (AMD EPYC, Intel Xeon).", "r²SCAN response to a field in VASP, 4 runs (98 to 101 atoms): 1,836 to 2,621 s each on 16 vCPUs (AMD EPYC).", "r²SCAN+rVV10 force constants in VASP, 4 runs (98 to 101 atoms): 528 to 753 s each on 16 vCPUs (AMD EPYC, Intel Xeon).", "r²SCAN+rVV10 elastic constants in VASP, 6 runs (98 to 101 atoms): 804 to 3,508 s each on 16 vCPUs (AMD EPYC, Intel Xeon).", "HSE06 levels in VASP, 4 runs (98 to 101 atoms): 198 to 894 s each on 16 vCPUs (AMD EPYC, Intel Xeon).", "r²SCAN optical spectrum in VASP, 4 runs (98 to 101 atoms): 954 to 1,308 s each on 16 vCPUs (AMD EPYC)."]}